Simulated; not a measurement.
{"formula": "MgIrO4", "space_group": "Pnc2", "property": "electronic permittivity and Born charges", "method": {"name": "HSE06 perturbation theory, with the ions held, on the structure from r²SCAN, in its magnetic order and averaged over that order's domains", "program": "dft", "known_error": "In our tests of HSE06 on 15 magnetic insulators, beside four in which it gave no value or didn't finish, the electronic permittivity was typically 6% from the measured one, and no crystal's mean error was much over 10%, except in two compounds of Eu, whose values were 20 and 51% too high, but no tested crystal had a moment on a 4d or 5d metal."}, "notes": ["HSE06, or a U, can also open a gap in a crystal that is really a metal, and an insulator's response then doesn't apply to it.", "The indices and the reflectance, at normal incidence, hold well below the gap and above the vibrations, and the polarisability is by Clausius and Mossotti's relation. A single permittivity is a mean over directions, and the single index and the reflectance follow from the mean electronic permittivity. The principal indices are listed lowest first, and the birefringence is their spread.", "Tensors have x along a and y in the plane of a and b, and a Born tensor is that of the atom at its site's listed position, with a row for each direction of the field. An element's sites are numbered in the structure's order.", "The structure's stability wasn't tested in HSE06.", "The remaining notes are on the crystal's structure and ground state.", "Without a U, r²SCAN can turn an insulating oxide or halide with moments into a metal.", "The magnetic orders were compared without spin–orbit coupling, which is strong on Ir, and can change which is lowest.", "r²SCAN can give a metal moments that are too large, or that the real one lacks, and can choose the wrong order."], "caution": "Some of these results are doubtful; see the notes after them.", "values": {"electronic_permittivity": 11.7, "refractive_index": 3.42, "principal_refractive_indices": [2.633, 3.719, 3.784], "birefringence": 1.151, "reflectance_below_the_gap": 0.3, "electronic_polarisability_Å3_per_formula_unit": 11.9, "electronic_permittivity_tensor": [[6.93, 0, 0], [0, 14.3, 0], [0, 0, 13.8]], "born_charges_e": [{"site": "Mg", "mean": 2.75, "tensor": [[4.08, 1.35, 0], [-0.02, 2.2, 0], [0, 0, 1.96]]}, {"site": "Ir", "mean": 7.07, "tensor": [[2.6, -0.21, 0], [3.42, 8.78, 0], [0, 0, 9.82]]}, {"site": "O1", "mean": -1.79, "tensor": [[-2.4, 0.43, -0.16], [1.21, -1.7, 0.04], [-0.19, -0.15, -1.25]]}, {"site": "O2", "mean": -3.12, "tensor": [[-0.94, 0.13, -0.33], [-0.36, -3.79, 2.33], [0.16, 2.91, -4.64]]}]}, "structure": {"cell": {"a": 5.171, "b": 4.481, "c": 5.521}, "sites": [["Mg", "2a", 0, 0, 0], ["Ir", "2b", 0.5, 0, 0.2959], ["O", "4c", 0.1894, 0.2141, 0.2828], ["O", "4c", 0.3434, 0.745, 0.542]], "relaxed_in": "r²SCAN", "starting_structure": "a calculated one from the Alexandria database"}, "ground_state": {"method": "r²SCAN", "program": "dft", "energy_above_hull_meV_per_atom": 53, "magnetic_order": "antiferromagnetic"}, "notes_on_the_results": {"notes": ["The crystal has no gap in r²SCAN, and a separate run found one of 0.64 eV in HSE06. That gap is without spin–orbit coupling, which could narrow or close it.", "Where the gap without exact exchange is narrow or closed, as it is here, HSE06's electronic permittivity can be far off.", "The remaining notes are on the crystal's structure and ground state.", "A non-collinear magnetic order, of which none was calculated, is likely to be lower.", "In its magnetic order, a distortion shifts atoms by up to 0.01 Å, which is averaged out in the structure that is given."]}, "run_times": {"this_property": ["HSE06 single point (24 atoms, 30 k-points, spin-polarised): 76 s on 16 vCPUs (AMD EPYC).", "HSE06 DFPT permittivity and Born charges with their ground state (24 atoms, 30 k-points, further k-points of its own for the field's response, spin-polarised): 7.6 min on 32 vCPUs (AMD EPYC).", "Together these used 4.4 vCPU-hours."]}}